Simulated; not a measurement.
{"formula": "Sc4CoNi2Rh", "space_group": "R-3m", "property": "magnetic ordering temperature, exchange couplings and magnons", "method": {"name": "r²SCAN linear response, with a classical Monte Carlo", "program": "The DFT code and UppASD 6.0.2"}, "notes": ["The spins are turned slightly, with all the electrons free to relax, and the energy is mapped on E = −Σ J e·e over pairs of unit vectors, so a positive J favours parallel spins.", "The model leaves out anisotropy, which can hold a collinear order against a small gain.", "The Curie–Weiss temperature is much rougher than an ordering temperature, and can have the wrong sign where couplings compete.", "A coupling's neighbours are the number of such pairs that an atom of its first site has, on average.", "An element's sites are numbered as they come in the structure.", "The remaining notes are on the crystal's structure and ground state.", "r²SCAN puts the magnetic metals Cr, Fe and Co too low in energy beside many of their compounds, so one that has been made can seem unstable, most of all where that element is among its competing phases.", "r²SCAN can give a metal moments that are too large, or that the real one lacks, and can choose the wrong order."], "caution": "Some of these results are doubtful; see the notes after them.", "structure": {"cell": {"a": 4.487, "c": 21.986}, "sites": [["Sc", "6c", 0, 0, 0.1237], ["Sc", "6c", 0, 0, 0.3738], ["Co", "3a", 0, 0, 0], ["Ni", "6c", 0, 0, 0.2498], ["Rh", "3b", 0, 0, 0.5]], "relaxed_in": "r²SCAN", "starting_structure": "a calculated one from the Alexandria database"}, "values": {"curie_temperature_K": null, "mean_field_temperature_K": null, "curie_weiss_temperature_K": 195, "model_keeps_the_order": false, "magnon_bandwidth_meV": null, "mean_spins_with_what_they_induce_μB": {"Co": 1.82}, "chief_couplings": [{"pair": "Co–Co", "distance_Å": 4.49, "neighbours": 6, "J_meV": 10.5}, {"pair": "Co–Co", "distance_Å": 7.77, "neighbours": 6, "J_meV": 1.8}, {"pair": "Co–Co", "distance_Å": 7.77, "neighbours": 6, "J_meV": 1.2}, {"pair": "Co–Co", "distance_Å": 8.97, "neighbours": 6, "J_meV": -0.35}, {"pair": "Co–Co", "distance_Å": 8.97, "neighbours": 6, "J_meV": 0.2}, {"pair": "Co–Co", "distance_Å": 10.03, "neighbours": 12, "J_meV": 0.9}, {"pair": "Co–Co", "distance_Å": 12.69, "neighbours": 6, "J_meV": -5.3}, {"pair": "Co–Co", "distance_Å": 16.18, "neighbours": 12, "J_meV": -1.1}, {"pair": "Co–Co", "distance_Å": 16.18, "neighbours": 12, "J_meV": -0.1}]}, "ground_state": {"method": "r²SCAN", "program": "dft", "energy_above_hull_meV_per_atom": 19, "magnetic_order": "ferromagnetic", "kind_of_order_is_decided_in_this_method": false}, "notes_on_the_results": {"notes": ["In this calculation it is a metal. The moments on Sc1 (0.13 μB), Sc2 (0.20 μB), Ni (0.48 μB) and Rh (0.17 μB) count as induced, and not as spins. Induced moments are by Hirshfeld's partitioning.", "All of one atom's couplings add up to: Co +50.3 meV. The model fades them out between 12 and 24 Å, and each sum is of the faded ones, though the chief couplings are given whole.", "Cooled in UppASD, the model ends in another collinear order, 17 meV per spin below this order. That gain is 40.3% of the cooled state's energy. In that state the Co–Co pairs at 10.03 Å that are parallel in this order have a mean cosine of −1.00, and the Co–Co pairs at 12.69 Å that are parallel in this order have a mean cosine of −1.00.", "In a classical Monte Carlo (UppASD) the cooled state orders at 253 K, against 326 K in mean field. Since that state isn't the collinear order that was calculated, neither of its temperatures is given as a value. Couplings from small turns may not hold so far from the calculated order, so they suggest only that turning some spins would lower it.", "The response is on a k-mesh of 864 points, with a smearing of 0.1 eV.", "A metal's distant couplings converge slowly. In our test on 142 metals of up to 16 atoms, by the force theorem, a k-mesh 1.5 times as fine, with the couplings faded out by 36 Å, changed the mean-field temperature by a median 1%. It changed those stiffnesses and magnon speeds that we would give as values by a median 3%, and one in ten by over 14%, and it reversed the order's stability against small turns in 9 of the metals.", "The remaining notes are on the crystal's structure and ground state.", "The magnetic order is undecided, since the lowest states are too close to rank with confidence."]}, "run_times": {"this_property": ["r²SCAN single point (8 atoms, 108 k-points, spin-polarised, light settings): 10 s on 4 vCPUs (AMD EPYC).", "r²SCAN single point with exchange couplings (8 atoms, 864 k-points, spin-polarised): 27 min on 8 vCPUs (Intel Xeon).", "UppASD, classical Heisenberg Monte Carlo temperature scan with the model's ground state (1 spin and 238 couplings per cell, supercells of some thousands of spins): 5.0 min on 2 vCPUs (AMD EPYC).", "Together these used 3.7 vCPU-hours."]}}